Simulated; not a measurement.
{"formula": "ZrCrP", "space_group": "Pnma", "property": "a calculation that gave no result", "of": {"calculation": "a search for hops in a learned potential", "settings": {"ion": "P", "by": "vacancy"}}, "method": {"name": "a search for hops in a learned potential, for the crystal as relaxed in r²SCAN", "program": "UPET 0.3.1, and the DFT code"}, "notes": ["The remaining notes are on the crystal's structure and ground state.", "r²SCAN puts the magnetic metals Cr, Fe and Co too low in energy beside many of their compounds, so one that has been made can seem unstable, most of all where that element is among its competing phases.", "r²SCAN can give a metal moments that are too large, or that the real one lacks, and can choose the wrong order.", "r²SCAN's large moments on Cr made several metals' volumes over 5% too large in our tests."], "structure": {"cell": {"a": 6.449, "b": 3.738, "c": 7.659}, "sites": [["Zr", "4c", 0.0275, 0.25, 0.1735], ["Cr", "4c", 0.137, 0.25, 0.5571], ["P", "4c", 0.2674, 0.25, 0.8666]], "relaxed_in": "r²SCAN", "starting_structure": "a calculated one from the Materials Project"}, "ground_state": {"method": "r²SCAN", "program": "dft", "energy_above_hull_meV_per_atom": 21, "magnetic_order": "antiferromagnetic"}, "notes_on_the_results": {"notes": ["No barrier is given for P by vacancies, since the lowest path that was found between P's own sites needs a hop of 3.69 Å, while Cr's lie 2.45 Å from them, so that a cycle of jumps through those, which isn't tried, may be lower. So DFT had no sound path to calculate. The search ran in the learned potential PET-OMat, in a supercell of 48 atoms that repeats every 9.9 Å, with the crystal's lattice held. The vacancy and its saddles were then relaxed again in a cell of 288 atoms (16.8 Å), whose energies are given. Energies are counted from the vacancy's lowest form. The lowest hops are one of 3.69 Å along ⟨201⟩, with its saddle at 3.76 eV; one of 4.08 Å, at 3.93 eV; one of 4.27 Å, at 4.31 eV; one of 3.74 Å along b, at 4.87 eV. Of 6 candidate hops, 4 were followed to a saddle. The search dropped 2 of the 6 beforehand, for lying over about 5 eV halfway or for sliding to another resting place. As the potential relaxes them, without DFT, the hops that it followed to a saddle cross the crystal along a at 3.76 eV, which fails a check and may be far off. That figure doesn't count as a value. Every barrier, place, length and energy here, but the perfect crystal's, comes from structures that the learned potential relaxed and DFT didn't. Within one search, any second potential only recalculates the energies, with no atom moved, and its figures aren't given here."]}, "run_times": {"this_calculation": ["The learned potential PET-OMat, relaxations and nudged elastic bands for a vacancy's hops, then single points of the smaller cell in MACE-MPA-0 (47 atoms, at least 4 paths, minima and saddles relaxed again with 287 atoms): 5.0 min on 16 vCPUs (Intel Xeon)."]}}